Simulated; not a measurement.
{"formula": "CuIn5S8", "space_group": "F-43m", "property": "orbital make-up of the electronic states", "method": {"name": "r²SCAN, with Löwdin's projections of the states", "program": "our DFT code", "known_error": "In our tests on 61 crystals, our DFT code and VASP agreed within 0.05 eV on a centre and 1 point on a share nine times in ten, but another choice of orbitals often changes a share by 10 to 60% of itself, and typically moves a centre by 0.1 eV, or by 0.3 for an early metal's d and 0.7 for a metal's p."}, "notes": ["Our DFT code projects the states on free atoms' orbitals, made orthogonal by Löwdin's method, and our own script averages over energy, so counts and shares are approximate.", "A shell's centre is the mean energy of the middle 80% of its filled states, over all its element's atoms, and its marks are the means around their 10% and 90% points. Its count includes its share of the bonds, so a formally empty shell has one too.", "Energies are from the valence-band top, and states are counted down to −12 eV, or −17 for In 5s, In 5p and S 3p. A shell may have gaps between its marks, so its centre is a mean and needn't be a level. Weight in a distant band can pull a mark far out, and the centre too.", "The shares of the highest filled and the lowest empty state are means over any states that are degenerate with them. Those within 0.3 eV can differ, since a flatter band nearby can outweigh that state.", "The rest of the states lies in shells that aren't named, such as most elements' outer s, or in no orbital, as between the atoms. Most metals' empty p shells aren't projected on, so their neighbours' counts and shares take in part of that weight.", "These states are calculated without spin–orbit coupling, which would split In 5p.", "The remaining notes are on the crystal's structure and ground state.", "r²SCAN puts Cu's and Ag's filled d levels too high, so such a compound's gap is typically 0.6 to 1.1 eV too narrow, and can close."], "caution": "The crystal's structure or ground state is in some doubt; see the notes after the results.", "values": {"filled_shells": {"Cu 3d": {"electrons_per_atom": 9.8, "centre_eV": -1.07, "lower_mark_eV": -2.8, "upper_mark_eV": -0.2}, "In 5s": {"electrons_per_atom": 0.9, "centre_eV": -6.55, "lower_mark_eV": -13.3, "upper_mark_eV": -3.6}, "In 5p": {"electrons_per_atom": 1.5, "centre_eV": null, "lower_mark_eV": null, "upper_mark_eV": -2.2}, "S 3p": {"electrons_per_atom": 4.7, "centre_eV": -2.98, "lower_mark_eV": -5.7, "upper_mark_eV": -1.0}}, "shares_within_0.3_eV_of_the_valence_band_top_percent": {"Cu 3d": 53, "S 3p": 42, "In 5p": 1, "In 5s": 1, "the rest": 3}, "shares_within_0.3_eV_of_the_conduction_band_bottom_percent": {"In 5s": 51, "S 3p": 14, "In 5p": 8, "Cu 3d": 1, "the rest": 27}, "shares_of_the_highest_filled_state_percent": {"Cu 3d": 50, "S 3p": 46, "In 5p": 1, "the rest": 3}, "shares_of_the_lowest_empty_state_percent": {"In 5s": 57, "In 5p": 6, "S 3p": 6, "the rest": 31}}, "structure": {"cell": {"a": 10.729}, "sites": [["Cu", "4a", 0, 0, 0], ["In", "4c", 0.25, 0.25, 0.25], ["In", "16e", 0.6313, 0.6313, 0.6313], ["S", "16e", 0.3839, 0.3839, 0.3839], ["S", "16e", 0.8732, 0.8732, 0.8732]], "relaxed_in": "r²SCAN", "starting_structure": "a calculated one from the Materials Project"}, "ground_state": {"method": "r²SCAN", "program": "our DFT code", "energy_above_hull_meV_per_atom": 0, "magnetic_order": "none"}, "notes_on_the_results": {"notes": ["Part of In 5p lies far down, among the s bands, which pull its lower mark down to −13.4 eV, and can pull its centre too, which comes out at −6.50 eV, so neither is given as a value.", "The remaining notes are on the crystal's structure and ground state.", "Learned potentials relaxed some other structures of this formula and put them higher, and DFT didn't calculate them, so one may still be lower."]}, "run_times": {"this_property": ["Our DFT code, r²SCAN single point with density of states (14 atoms, 5×5×5 k-mesh, 9×9×9 k-mesh for the density of states): 24 s on 16 vCPUs (AMD EPYC)."]}}